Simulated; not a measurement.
{"formula": "Ba2Cu3AmO6", "space_group": "P4/mmm", "property": "magnetic ground state among collinear orders", "method": {"name": "r²SCAN+U (U = 3 eV on Cu)", "program": "dft", "known_error": "It can choose the wrong order, or give one to a crystal that really has none, and on three antiferromagnets of divalent Cu in our tests, r²SCAN with a U made the strongest coupling 1.3 to 1.9 times the measured one."}, "notes": ["The moments are spins alone, and a site's is that within a sphere whose radius is about 0.4 of its atom's shortest bond.", "A label such as Cu2 counts that element's sites, in the structure's order.", "The values with spin–orbit coupling rest on a further run, with no atom moved and the spins started along c. All the others leave it out.", "Nearly all the compounds of Am from which the hull is built are copies of like elements' compounds, so a missing competing phase is likelier than usual.", "A partly filled 5f shell has several states in r²SCAN, and a calculation can end in one that is up to 0.1 eV per atom above the lowest, with another gap and another ranking of the magnetic orders. In our tests against measurement, r²SCAN bound trivalent americium too weakly, by about 0.8 eV for each Am atom, and tetravalent by 0.4. So it can make americium divalent where it really isn't.", "The moments on americium are the spins alone, without the orbital moment. In trivalent americium, the usual kind, the orbital moment cancels the spin, so americium may really have no moment.", "r²SCAN puts the filled 5f levels of americium too high and the empty ones too low, so the real gap may be much wider than r²SCAN's, as it was by 1.5 to 2 eV in our tests of three dioxides.", "With spin–orbit coupling a gap in r²SCAN+U is usually too narrow, so it needn't be nearer the real one than the gap without."], "caution": "Some of these results are doubtful; see the notes after them.", "values": {"magnetic_order": "antiferromagnetic", "kind_of_order_is_decided_in_this_method": true, "net_moment_μB_per_formula_unit": 0.0, "site_moments_μB": {"Cu2": [0.55, -0.55], "Am": [5.43, -5.43]}, "with_spin_orbit": {"sizes_of_spin_moments_μB": {"Cu": {"from": 0.0, "to": 0.51}, "Am": 5.19}}, "without_it_on_the_same_k_points": {"sizes_of_spin_moments_μB": {"Cu": {"from": 0.0, "to": 0.55}, "Am": 5.43}}, "list_of_orders": [{"order": "the ground state's order (spins opposed in half of the Am–Cu2 pairs at 3.22 Å, none of the Cu2–Cu2 pairs at 3.34 Å, all at 3.90 Å and none at 8.53 Å)", "energy_meV_per_magnetic_atom": -66}, {"order": "spins opposed in half of the Am–Cu2 pairs at 3.22 Å, all of the Cu2–Cu2 pairs at 3.34 Å, all at 3.90 Å and all at 8.53 Å", "energy_meV_per_magnetic_atom": -65}, {"order": "spins opposed in half of the Am–Cu2 pairs at 3.22 Å, all of the Cu2–Cu2 pairs at 3.34 Å, all at 3.90 Å and none at 8.53 Å", "energy_meV_per_magnetic_atom": -65}, {"order": "spins opposed in all of the Am–Cu2 pairs at 3.22 Å, none of the Cu2–Cu2 pairs at 3.34 Å, none at 3.90 Å and none at 8.53 Å", "energy_meV_per_magnetic_atom": 0}]}, "structure": {"cell": {"a": 3.889, "c": 11.89}, "sites": [["Ba", "2g", 0, 0, 0.1928], ["Cu", "1c", 0.5, 0.5, 0], ["Cu", "2h", 0.5, 0.5, 0.358], ["Am", "1b", 0, 0, 0.5], ["O", "2h", 0.5, 0.5, 0.1523], ["O", "4i", 0, 0.5, 0.3748]], "relaxed_in": "r²SCAN+U (U = 3 eV on Cu)", "starting_structure": "a guess, made by putting other elements into another crystal's structure, with its cell estimated from like compounds, by learned potentials and a fit to DFT's volumes"}, "ground_state": {"method": "r²SCAN+U", "program": "dft", "energy_above_hull_meV_per_atom": 35}, "notes_on_the_results": {"notes": ["By their coarse meshes of k-points, the list's energies can be several meV off.", "Spins are opposed in half of the Am–Cu2 pairs at 3.23 Å and in none of the Cu2–Cu2 pairs at 3.38 Å. The spins form alternating (110) layers, 2.7 Å apart. The pairs that O bridges at over 140° are Cu–O–Cu at 3.89 Å (168°), all opposed.", "This is the lowest state found from 12 collinear starts. The list's distances and energies, per magnetic atom, are from rougher runs with fewer k-points, on the structure relaxed from parallel spins. With the two compared states relaxed and with the full k-points, this state lies 69 meV per magnetic atom below the state that parallel spins led to. Some spins of a parallel start turned over by themselves, so there is no relaxed parallel state to compare with. One of the rougher runs did end with its spins parallel (0.2 μB on Cu), at +26 on the list's scale. The list leaves out further states, from −34 up. The atoms that count as magnetic here are 2/3 of the Cu and all of the Am.", "The electrons with a U may settle in several states, and this is the lowest that a search found in this cell."]}}